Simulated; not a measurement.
{"formula": "Rb3NaBe2F8", "space_group": "P-3m1", "property": "Seebeck coefficient against doping and temperature", "of": {"carriers": "electrons"}, "method": {"name": "Boltzmann equation at a constant relaxation time, on HSE06's bands with spin–orbit coupling, as our own script fitted them to its levels and r²SCAN's", "program": "The DFT code and BoltzTraP2 26.3.1", "known_error": "In our only tests with gaps over 1 eV in r²SCAN, on three oxides and TiCoSb, whose gaps reach 2.2 eV, it fell short of all 14 measured coefficients, typically by a third."}, "notes": ["BoltzTraP2 interpolated the bands from 49 k-points that symmetry leaves distinct, and misses further points near the edges by about 1 meV.", "Each mass is that of one parabolic band with as many electrons and the same conductivity or Seebeck coefficient.", "The values without an axis are for grains of all orientations side by side.", "While one sign of carrier conducts, the coefficient depends on how the relaxation time changes with energy, and not on its length. The second set of values has scattering in proportion to the density of states, which in doped crystals missed measurements by more, nearly always falling short, and sometimes had the wrong sign.", "The highest power factor is sought among the dopings of 10¹⁷ to 10²¹ per cm³ that give the coefficient the carriers' own sign, and leave the Fermi level within 0.5 eV of the gap.", "Doping only moves the Fermi level in the static crystal's bands, which is crude at 10²¹ per cm³. Phonon drag and polarons are left out, and whether the crystal can be so doped or so heated isn't calculated.", "The remaining notes are on the crystal's structure and ground state.", "The gap of a halide in r²SCAN is typically 25 to 35% too narrow, by our tests."], "caution": "Some of these results are doubtful; see the notes after them.", "values": {"net_doping_per_cm3": [1e+18, 1e+19, 1e+20, 1e+21], "seebeck_coefficient_microvolt_per_K": {"300 K": [-410, -218, -71, null], "600 K": [-499, -303, -128, null], "900 K": [-553, -356, -171, null]}, "seebeck_coefficient_with_scattering_by_density_of_states_microvolt_per_K": {"300 K": [-361, -176, -46, null], "600 K": [-452, -258, -93, null], "900 K": [-504, -308, -130, null]}, "seebeck_coefficient_by_axis_microvolt_per_K": {"a": {"300 K": [-410, -218, -71, null], "600 K": [-499, -304, -128, null], "900 K": [-553, -356, -171, null]}, "c": {"300 K": [-410, -218, -70, null], "600 K": [-498, -303, -128, null], "900 K": [-552, -355, -171, null]}}, "conductivity_over_relaxation_time_1e18_per_ohm_m_s": {"300 K": [0.054, 0.53, 5.2, null], "600 K": [0.053, 0.53, 5.1, null], "900 K": [0.052, 0.52, 5.1, null]}, "conductivity_over_relaxation_time_by_axis_1e18_per_ohm_m_s": {"a": {"300 K": [0.054, 0.54, 5.3, null], "600 K": [0.053, 0.53, 5.2, null], "900 K": [0.052, 0.52, 5.1, null]}, "c": {"300 K": [0.053, 0.53, 5.1, null], "600 K": [0.051, 0.51, 5.0, null], "900 K": [0.05, 0.5, 4.9, null]}}, "fermi_level_above_the_conduction_band_bottom_eV": {"300 K": [-0.06, 0.01, 0.15, null], "600 K": [-0.17, -0.04, 0.13, null], "900 K": [-0.3, -0.12, 0.1, null]}, "conductivity_mass_in_electron_masses": {"300 K": [0.53, 0.53, 0.54, null], "600 K": [0.54, 0.54, 0.55, null], "900 K": [0.55, 0.55, 0.55, null]}, "seebeck_mass_in_electron_masses": {"300 K": [0.52, 0.52, 0.52, null], "600 K": [0.52, 0.52, 0.53, null], "900 K": [0.53, 0.53, 0.53, null]}, "highest_power_factor_over_relaxation_time_1e10_W_per_m_K2_s": {"300 K": 3.0, "600 K": 8.4, "900 K": 16}, "doping_at_that_power_factor_per_cm3": {"300 K": 3e+19, "600 K": 1e+20, "900 K": 2e+20}, "seebeck_coefficient_at_that_power_factor_microvolt_per_K": {"300 K": -131, "600 K": -131, "900 K": -132}, "gap_of_these_bands_eV": 9.07}, "structure": {"cell": {"a": 5.722, "c": 7.452}, "sites": [["Rb", "1a", 0, 0, 0], ["Rb", "2d", "1/3", "2/3", 0.3232], ["Na", "1b", 0, 0, 0.5], ["Be", "2d", "1/3", "2/3", 0.7585], ["F", "2d", "1/3", "2/3", 0.9617], ["F", "6i", 0.1857, 0.8143, 0.6816]], "relaxed_in": "r²SCAN", "starting_structure": "a measured one from the Crystallography Open Database"}, "ground_state": {"method": "r²SCAN", "program": "dft", "energy_above_hull_meV_per_atom": 0, "magnetic_order": "none"}, "notes_on_the_results": {"notes": ["The bands are r²SCAN's, corrected by a fit to HSE06's own levels at 47 k-points. Near the edges the fit misses a point that is left out of it by about 1 meV, on average.", "The bands have a gap of 9.07 eV, against a gap of 7.77 eV in r²SCAN with spin–orbit coupling.", "Within 0.3 eV of their bottom, the conduction bands have minima at Γ (one valley).", "A null Seebeck coefficient at one doping is where the Fermi level would lie over 0.5 eV beyond the gap, which wasn't calculated."]}, "run_times": {"this_property": ["r²SCAN+SOC single point with band energies, 5 runs (14 atoms, 48 k-points): from 5 s (bands at 6 k-points) to 16 s (bands at 55 k-points) on 16 vCPUs (AMD EPYC), summing to 45 s.", "Gaussian-process model of a hybrid's correction to the bands, 3 runs: 1 to 2 s each on 4 vCPUs (Intel Xeon), summing to 5 s.", "HSE06+SOC single point with band energies, 2 runs (14 atoms, 18 k-points, light settings): 74 s (bands at 18 k-points) and 2.1 min (bands at 23 k-points) on 16 vCPUs (AMD EPYC).", "BoltzTraP2, band interpolation and Boltzmann transport (14 atoms, 15 bands, 49 irreducible k-points): 6 s on 4 vCPUs (Intel Xeon).", "BoltzTraP2, band interpolation and search for valleys (14 atoms, 15 bands, 49 irreducible k-points): 2 s on 4 vCPUs (Intel Xeon).", "Together these used 67 vCPU-minutes."]}}